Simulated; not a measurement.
{"formula": "MnCr2S4", "space_group": "Fd-3m", "property": "relaxed structure and ground state", "method": {"name": "AM05", "program": "VASP 6.6.1", "in_general": "The crystal is relaxed with density functional theory in VASP, a plane-wave PAW code, using AM05, a GGA functional, with spin. DFT starts from a learned potential's guess (PET-MAD or PET-OMat) where that lies near the starting structure, and from the starting structure too where the guess goes far. A few collinear magnetic orders are tried wherever a moment survives, and the relaxation keeps the starting symmetry unless such an order lowers it. All this is at 0 K, for perfectly ordered crystals, without zero-point energy, spin–orbit coupling, a Hubbard U or long-range dispersion forces. VASP gives the energies, forces and stresses, and our own optimiser moves the atoms and the cell, with the stress corrected for the finite cutoff.", "caveats": ["The ground state's runs didn't search the filling of the open d or f shell, so a state of lower energy, perhaps with a gap, may have been missed."]}, "values": {"volume_Å3_per_atom": 17.2, "density_g_per_cm3": 3.96, "band_gap_eV": 0.0, "magnetic_order": "ferrimagnetic", "net_spin_moment_μB_per_formula_unit": 1.0, "largest_atomic_spin_moment_μB": 3.7}, "structure": {"origin_choice": 2, "cell": {"a": 9.876}, "sites": [["Mn", "8a", 0.125, 0.125, 0.125], ["Cr", "16d", 0.5, 0.5, 0.5], ["S", "32e", 0.2609, 0.2609, 0.2609]], "relaxed_in": "AM05", "starting_structure": "a measured one from the Crystallography Open Database", "before_relaxation": {"space_group": "Fd-3m", "origin_choice": 2, "cell": {"a": 10.11}, "sites": [["Mn", "8a", 0.125, 0.125, 0.125], ["Cr", "16d", 0.5, 0.5, 0.5], ["S", "32e", 0.2613, 0.2613, 0.2613]]}}, "measured": ["Measured at an unlisted temperature: a = 10.110 Å (Raccah et al., Journal of Applied Physics, 1966; COD 9012044). The relaxed volume is 6.8% smaller. In the measured cell, the relaxed fractional coordinates put every atom within 0.01 Å of its measured place."], "notes_on_the_results": {"notes": ["Relaxed MnCr₂S₄: space group Fd-3m, 14 atoms in the primitive cell, 17.20 Å³ per atom, 3.96 g/cm³", "Neighbours: Mn has 4 S at 2.33 Å [MnS₄ tetrahedron]. Cr has 6 S at 2.37 Å [CrS₆ octahedron, angles 85 to 95°]. S has 1 Mn at 2.33 Å and 3 Cr at 2.37 Å. The shortest Cr–Cr distance is 3.49 Å.", "Elemental S couldn't be calculated in AM05, so there is no formation energy.", "Magnetism: ferrimagnetic, with a net moment of 1.00 μB per formula unit (μ₀M = 0.097 T). Spins are parallel out to 3.49 Å, and opposed in all of the Cr–Mn pairs at 4.09 Å and in none of the Mn–Mn pairs at 4.28 Å. The moments within atomic spheres, whose radii are about 0.4 of each atom's shortest bond and so grow with it, are Mn −3.70, Cr 2.45, S −0.07 μB.", "This is the lowest state found from nine collinear starts. On the structure relaxed from parallel spins, rougher runs with fewer k-points give the states these energies in meV per Mn or Cr atom, by the share of pairs that are opposed: this order (none of Cr–Cr at 3.53 Å and all of Cr–Mn at 4.14 Å), −45; none of Cr–Cr at 3.53 Å and half of Cr–Mn at 4.14 Å, −39; 2/3 of Cr–Cr at 3.53 Å and half of Cr–Mn at 4.14 Å, −29; parallel, 0. With each relaxed and with the full k-points, this state lies 57 meV per Mn or Cr atom below parallel spins. The list leaves out further states, from −28 up.", "Band gap (AM05): none, or under 0.05 eV, as the valence and conduction bands touch or nearly do. The density of states at the Fermi level, averaged over about 0.1 eV, is under 0.02 per eV per atom. It is a half-metal: the majority spin has a gap of 0.72 eV, with the Fermi level 0.44 eV above the gap's lower edge."]}, "run_times": {"this_calculation": ["VASP, AM05 single point, 12 runs (14 atoms, spin-polarised): from 55 s (3×3×3 k-mesh, light settings) to 15 min (5×5×5 k-mesh, light settings) on 16 vCPUs, summing to 33 min.", "VASP, AM05 single point, 2 runs (28 atoms, spin-polarised): 12 min (108 k-points) and 22 min (64 k-points, light settings) on 32 vCPUs.", "The learned potential PET-OMat, finite-difference Hessian to precondition DFT's relaxation, 5 runs: from 9 s (14 atoms) to 13 s (28 atoms) on 4 vCPUs (Intel Xeon), summing to 53 s.", "VASP, AM05 relaxation, 4 runs (14 atoms, spin-polarised, 3 steps): from 3.7 min (4×4×4 k-mesh) to 4.7 min (5×5×5 k-mesh) on 16 vCPUs (AMD EPYC), summing to 16 min.", "VASP, AM05 relaxation (28 atoms, 36 k-points, spin-polarised, 4 steps): 31 min on 32 vCPUs (Intel Xeon).", "VASP, AM05 single point with band energies (14 atoms, 6×6×6 k-mesh, bands at 77 k-points, spin-polarised): 11 min on 16 vCPUs (AMD EPYC).", "Together these used 51 vCPU-hours."]}}